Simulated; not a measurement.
{"material": "amorphous Sb₂₅As₅Te₄₅Se₂₅", "nominal_atomic_percent": {"As": 5.0, "Sb": 25.0, "Se": 25.0, "Te": 45.0}, "how_its_cells_were_made": "A learned potential (a NEP) cooled 6 melts of about 100 atoms (starting temperature 1200 K) at 0.7 K/ps, under 0.3 GPa, and another, PET-MAD, annealed them. VASP, in r²SCAN+rVV10 without spin, then relaxed each glass's atoms and volume at 0 K. The melts were cooled under a load, which was chosen to bring six trial glasses near their measured densities. So fast a quench leaves more disorder than a real glass has, and the composition may really crystallise or unmix.", "cell": "Number 3 of 6. One cell's values scatter about the glass's.", "atoms_in_the_cell": {"As": 5, "Sb": 25, "Se": 25, "Te": 45}, "structure": {"method": "A learned potential's quench, last relaxed in r²SCAN+rVV10 by our DFT code.", "cubic_cell_side_angstrom": 14.982, "positions_angstrom": {"As": [[9.99, 10.87, 2.48], [4.15, 5.92, 3.84], [13.13, 11.83, 7.03], [3.35, 8.3, 9.35], [11.0, 0.86, 2.29]], "Sb": [[8.42, 10.66, 6.25], [12.34, 4.52, 9.77], [6.61, 10.72, 10.42], [3.07, 2.0, 10.67], [0.99, 7.47, 1.53], [8.8, 3.32, 13.82], [12.38, 8.08, 0.19], [0.78, 10.11, 5.61], [14.19, 0.16, 6.11], [6.41, 7.09, 7.08], [2.11, 11.59, 2.28], [11.05, 8.13, 5.84], [13.11, 11.31, 2.95], [11.84, 12.94, 10.39], [7.31, 13.62, 1.8], [5.78, 2.58, 1.28], [14.78, 1.83, 1.64], [13.03, 13.89, 14.42], [3.58, 8.28, 13.08], [13.17, 1.63, 11.64], [8.62, 9.61, 14.19], [0.25, 7.26, 11.5], [6.84, 1.82, 10.53], [8.34, 4.54, 4.62], [5.13, 0.17, 4.97]], "Se": [[7.5, 1.09, 2.69], [7.26, 6.97, 4.64], [8.91, 12.49, 8.08], [3.2, 6.58, 11.04], [0.19, 12.32, 4.3], [9.34, 13.05, 3.34], [13.25, 14.95, 2.7], [10.7, 11.19, 0.22], [11.72, 1.94, 9.49], [5.14, 7.79, 1.23], [2.58, 9.48, 3.85], [12.64, 4.1, 12.31], [4.9, 2.92, 9.11], [14.15, 6.13, 0.19], [11.31, 0.54, 13.12], [11.47, 10.93, 5.52], [12.14, 14.02, 7.23], [7.49, 4.44, 0.8], [13.07, 7.75, 7.46], [9.36, 8.79, 7.75], [12.43, 10.8, 9.07], [1.05, 9.0, 13.23], [6.9, 3.24, 6.42], [5.18, 3.7, 3.75], [14.98, 0.66, 14.3]], "Te": [[10.3, 6.63, 13.88], [11.74, 3.12, 1.04], [11.95, 4.97, 3.09], [5.78, 9.88, 7.15], [12.93, 2.66, 5.72], [2.52, 12.13, 13.74], [2.31, 0.55, 4.97], [3.91, 3.07, 13.16], [14.77, 11.2, 0.6], [7.29, 4.42, 11.61], [5.3, 12.7, 3.61], [0.59, 4.06, 6.78], [4.05, 10.19, 0.42], [1.4, 4.23, 13.59], [10.42, 5.23, 6.5], [6.65, 11.67, 13.25], [9.98, 11.18, 11.61], [0.88, 12.79, 8.99], [6.46, 7.56, 13.55], [3.8, 6.12, 6.43], [14.09, 12.68, 12.07], [3.25, 6.08, 0.06], [0.73, 0.53, 8.54], [7.69, 9.7, 1.91], [10.43, 1.6, 4.72], [10.22, 6.88, 2.03], [0.78, 8.86, 9.18], [3.77, 10.46, 10.9], [2.16, 0.23, 2.23], [12.98, 9.01, 12.07], [11.0, 7.35, 11.13], [3.91, 14.49, 13.74], [4.41, 14.45, 10.99], [0.33, 4.3, 9.49], [7.01, 1.11, 13.69], [2.66, 11.68, 7.17], [14.62, 6.56, 5.66], [1.54, 5.25, 3.34], [8.71, 2.58, 8.18], [7.91, 14.52, 6.97], [8.7, 13.5, 12.64], [5.21, 13.97, 7.56], [7.11, 7.98, 10.79], [13.58, 8.57, 3.37], [9.03, 5.19, 9.1]]}}, "density": {"method": "The volume that VASP's r²SCAN+rVV10 gave after the learned potential's quench.", "known_error": "It was about 4% under the measured density in 32 chalcogenide glasses and films.", "g_per_cm3": 5.5}, "thermal_conductivity": {"method": "Calculated by the harmonic theory of Allen and Feldman, in r²SCAN+rVV10 without spin, by our plane-wave PAW DFT code. That relaxed the cell's atoms again at its volume, to 0.003 eV/Å, and found its force constants by perturbation theory, at 300 eV and Γ. They were interpolated to 4×4×4 wavevectors. The long-ranged forces of the Born charges are left out in this cell, where the filled and empty levels at that k-point, which may be a defect's, lie within 0.5 eV, and the levels there are smeared by 0.05 eV. A mode's diffusivity sums its couplings to the others by the heat flux, and we gave that sum's delta function a Gaussian's standard deviation of 0.28 meV, which is four spacings of the lower half of the modes. The modes have Bose–Einstein statistics, and the structure is frozen at every temperature. Anharmonicity, the long free paths of sound waves, any electrons' heat and a film's interfaces are left out.", "known_error": "It usually reads low, and it failed its check on changes. For about 35 chalcogenide glasses and films at room temperature, it gave a median of about 0.75 of the measured value, and 0.6 to 1.15 for eight in ten. Most bulk selenides read about 0.7, as did Ge₂Sb₂Te₅, the best-measured film, while one laboratory's films and two Te-rich glasses mostly read high. It followed the changes among bulk Ge–Ga–Se glasses, but among like tellurides it did worse than assuming none. Other temperatures are unchecked, and many such glasses soften or crystallise below 600 K.", "at_300_k_w_per_m_k": 0.136, "along_x_y_and_z_at_300_k_w_per_m_k": [0.142, 0.128, 0.138], "by_temperature_w_per_m_k": {"100 K": 0.128, "150 K": 0.133, "200 K": 0.135, "250 K": 0.136, "300 K": 0.136, "400 K": 0.137, "500 K": 0.137, "600 K": 0.137}}, "run_times": ["r²SCAN+rVV10 relaxation, perturbation theory and Allen–Feldman sums in our DFT code (100 atoms): 2,876 s on 16 vCPUs (AMD EPYC)."]}